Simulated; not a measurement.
{"formula": "K3LiPu2O9", "space_group": "P-3m1", "property": "Bader charges", "method": {"name": "r²SCAN+U (U = 1 eV on Pu), with Bader's analysis of the density", "program": "our DFT code", "known_error": "In our tests on over 100 crystals, our DFT code's and VASP's mean charges of an element differed by 0.01 e in the median, and by about 0.3 e at most, in perchlorates, where our DFT code's match a calculation with all the electrons."}, "notes": ["Sites are numbered by element in the order of the structure's list, and are given only where an element's atoms differ by 0.05 e or more.", "A Bader charge is not an oxidation state: in a salt it's usually smaller, and in an alloy it also counts how the atoms share the space.", "Our own script averages the atoms' charges, and gives any maximum of the density on a bond between two like atoms of a non-metal or metalloid to those atoms.", "The values leave out spin–orbit coupling.", "The remaining notes are on the crystal's structure and ground state.", "With spin–orbit coupling a gap in r²SCAN+U is usually too narrow, so it needn't be nearer the real one than the gap without.", "r²SCAN+U can choose the wrong magnetic order, or give one to a crystal that really has none."], "caution": "The crystal's structure or ground state is in some doubt; see the notes after the results.", "structure": {"cell": {"a": 5.881, "c": 7.252}, "sites": [["K", "1a", 0, 0, 0], ["K", "2d", "1/3", "2/3", 0.3483], ["Li", "1b", 0, 0, 0.5], ["Pu", "2d", "1/3", "2/3", 0.8297], ["O", "3e", 0.5, 0, 0], ["O", "6i", 0.1781, 0.8219, 0.6807]], "relaxed_in": "r²SCAN+U (U = 1 eV on Pu)", "starting_structure": "a calculated one from the Alexandria database"}, "values": {"mean_charges_e": {"K": 0.86, "Li": 0.93, "Pu": 2.72, "O": -0.99}, "charges_of_unlike_sites_e": {"O1": -1.04, "O2": -0.97}, "mean_basin_volumes_Å3": {"K": 17.7, "Li": 3.5, "Pu": 13.0, "O": 15.0}}, "ground_state": {"method": "r²SCAN+U", "program": "our DFT code", "energy_above_hull_meV_per_atom": 77, "magnetic_order": "antiferromagnetic"}, "notes_on_the_results": {"notes": ["The remaining notes are on the crystal's structure and ground state.", "The ground state's moments on plutonium are the spins alone, without the orbital moments that spin–orbit coupling brings. The real moments on plutonium, and their order, may be quite different, or they may vanish."]}, "run_times": {"this_property": ["Our DFT code, r²SCAN+U single point with Bader charges (15 atoms, 240 k-points, spin-polarised): 38 s on 16 vCPUs (Intel Xeon)."]}}